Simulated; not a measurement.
{"formula": "Ba3MgTa2O9", "space_group": "P-3m1", "property": "point defect", "of": {"defect": "F on O's site", "site": ["O", "6i", 0.1719, 0.8281, 0.6752]}, "method": {"name": "HSE06 supercell at one k-point, with the atoms held where r²SCAN left them after a search in PBEsol, and corrected for its size", "program": "VASP 6.6.1, with our DFT code for the band gap and the permittivities, and pydefect 0.10.1 for the correction"}, "notes": ["Charges from +1 to −1 were calculated, in a supercell of 90 atoms whose images lie 10.0 Å apart. There, at one mean-value k-point, away from Γ, VASP relaxed eleven defect structures with PBEsol, and then, with r²SCAN, the best at each charge that the defect held. A relaxation stops, often at its first step in the second functional, once it is predicted to gain under 4 meV more in the first or 8 meV in the second, and that gain is counted. One that runs out of steps may have up to 50 meV left. The size correction (after Kumagai and Oba) uses a static permittivity of 23 to 30 by axis. Of two sites it is on the one that is lowest at a charge of +1, by 0.34 eV in PBEsol. Its other charges were started only there, and on another site its levels may differ.", "Only the nearest neighbours are listed, so longer bonds may be left out.", "In such a compound of Ta, HSE06's gap may be too wide as well as too narrow, and the levels' depths err with it.", "The remaining notes are on the crystal's structure and ground state.", "In a wide-gap oxide of Ti, V, Nb, Ta, Mo or W, the gap in r²SCAN is typically 0 to 15% below the measured edge of absorption, by our tests."], "caution": "Some of these results are doubtful; see the notes after them.", "values": {"host_band_gap_eV": 4.86, "stable_charges": [1, 0], "further_charges_may_be_stable": true, "transition_levels": [{"charges": "+1/0", "above_valence_band_eV": null, "below_conduction_band_eV": null}]}, "structure": {"cell": {"a": 5.781, "c": 7.103}, "sites": [["Ba", "1a", 0, 0, 0], ["Ba", "2d", "1/3", "2/3", 0.3363], ["Mg", "1b", 0, 0, 0.5], ["Ta", "2d", "1/3", "2/3", 0.823], ["O", "3e", 0.5, 0, 0], ["O", "6i", 0.1719, 0.8281, 0.6752]], "relaxed_in": "r²SCAN", "starting_structure": "a measured one from the Crystallography Open Database"}, "ground_state": {"method": "r²SCAN", "program": "our DFT code", "energy_above_hull_meV_per_atom": 0, "magnetic_order": "none"}, "notes_on_the_results": {"notes": ["VASP then ran HSE06 on two of the defect's structures and on the perfect cell, with the atoms held. Those are the states that were stable in r²SCAN or might become so, and the hybrid hasn't tested any other charge. The valence-band top is the perfect cell's highest level, moved by r²SCAN's step from its k-point to the true top, and the gap of 4.9 eV is HSE06's by our DFT code. These values leave out spin–orbit coupling, which narrows the ground state's gap by 0.09 eV.", "As the Fermi level rises through the gap, the defect's charge goes from +1 to 0. (+1/0) isn't settled: at a charge of 0, the study in r²SCAN, with self-interaction taken out, traps its electron, and the hybrid binds it less than that study does, and by under 0.6 eV if at all, on a structure from that study. It isn't known whether the defect can turn negative.", "Counting from the valence-band top, the study from r²SCAN's energies, in the same gap, has (+1/0) at 4.36 eV. That study's energy at a charge of 0 isn't plain r²SCAN's, whose self-interaction tends to spread a carrier. The trapped electron's energy is taken from its orbital, as calculated in the same structure without that carrier.", "At a charge of +1, it has 1 Mg at 2.13 Å, 1 Ta at 2.19 Å and 4 Ba at 2.89 to 2.92 Å, where O had 1 Ta at 1.93 Å, 1 Mg at 2.12 Å and 4 Ba at 2.89 Å.", "With self-interaction taken out, the study in r²SCAN traps an electron 0.50 eV from the conduction-band bottom, at a charge of 0. Methods can differ by half an eV or more on such a carrier, even on one structure.", "At a charge of −1 the extra electrons spread widely from each of the search's usual starting structures that settled in PBEsol, whose conduction band lies too low. So four distorted starting structures were relaxed again at a k-point where that band lies 0.14 eV higher. None gave a settled structure with those electrons localised in the gap. A DX centre isn't ruled out.", "These further numbers aren't settled. A state at a charge of 0 isn't counted, since a carrier is bound less than in r²SCAN with its self-interaction taken out. If it is counted, then by HSE06's own states, at +1 and 0, (+1/0) lies 0.15 eV below the conduction-band bottom.", "No starting structure put a second electron into the first one's distortion, so a state with two may lie lower than any here, which would deepen its level or add one."], "on_the_method": {"known_error": "Twenty donors' levels were 0.13 eV from measured ones on average, but the eight deeper than 0.1 eV were 0.3 off and the worst 1.2."}}, "run_times": {"this_property": ["Our DFT code, r²SCAN single point (15 atoms, 4×4×4 k-mesh): 9 s on 4 vCPUs (AMD EPYC).", "Our DFT code, HSE06 single point with band energies (15 atoms, 36 k-points, bands at 1 k-point): 26 s on 16 vCPUs (AMD EPYC).", "Our DFT code, r²SCAN single point with band energies (15 atoms, 100 k-points, bands at 4 k-points): 12 s on 4 vCPUs (AMD EPYC).", "Our DFT code, r²SCAN DFPT Γ-point phonons, permittivity and Born charges with their ground state (15 atoms, 4×4×4 k-mesh, further k-points of its own for the field's response): 30 s on 16 vCPUs (AMD EPYC).", "pydefect, finite-size charge corrections, 14 runs: 2 to 4 s each on 4 vCPUs (AMD EPYC), summing to 41 s.", "Its runs, timed or not, include those on the perfect crystal, and the semilocal search for the defect's structures."]}}